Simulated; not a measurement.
{"formula": "Hf(H2PO4)(PO4)·2H2O", "space_group": "P2_1", "property": "electric field gradients and quadrupole couplings", "method": {"name": "r²SCAN+rVV10", "program": "dft", "known_error": "In our tests on 74 crystals, 83 quadrupole couplings of various elements lay typically 10% from the measured ones, and within 25% four times in five, though small ones can be far off."}, "notes": ["The gradients are for atoms at rest. Vzz is the tensor's principal value of largest size. A coupling is the size of eQVzz/h, for the isotope's tabulated quadrupole moment Q (Stone, IAEA, INDC(NDS)-0833, 2021). A site's number counts its element's sites in the structure's order.", "Spin–orbit coupling is left out, which can move the gradients at and beside Hf. In our tests it moved some heavy elements' by next to nothing, and Bi's in Bi₂Se₃ by over half.", "Our tests had no ²H. Where water or a CH₃, NH₃ or NH₄ group turns, a measured coupling is an average, and can be far smaller.", "The remaining notes are on the crystal's structure and ground state.", "The gap in r²SCAN+rVV10 is typically 20 to 30% too narrow, by our tests."], "caution": "Some of these results are doubtful; see the notes after them.", "values": {"sites": {"Hf": {"Vzz_1e21_V_per_m2": 6.26, "asymmetry": 0.52, "isotope": "177Hf", "quadrupole_coupling_size_MHz": 511, "highest_NQR_line_MHz": 106}, "H1": {"Vzz_1e21_V_per_m2": 3.33, "asymmetry": 0.11, "isotope": "2H", "quadrupole_coupling_size_MHz": 0.23, "highest_NQR_line_MHz": 0.179}, "H2": {"Vzz_1e21_V_per_m2": 3.76, "asymmetry": 0.09, "isotope": "2H", "quadrupole_coupling_size_MHz": 0.26, "highest_NQR_line_MHz": 0.201}, "H3": {"Vzz_1e21_V_per_m2": 3.65, "asymmetry": 0.05, "isotope": "2H", "quadrupole_coupling_size_MHz": 0.252, "highest_NQR_line_MHz": 0.192}, "H4": {"Vzz_1e21_V_per_m2": 3.65, "asymmetry": 0.08, "isotope": "2H", "quadrupole_coupling_size_MHz": 0.252, "highest_NQR_line_MHz": 0.194}, "H5": {"Vzz_1e21_V_per_m2": 2.79, "asymmetry": 0.13, "isotope": "2H", "quadrupole_coupling_size_MHz": 0.193, "highest_NQR_line_MHz": 0.151}, "H6": {"Vzz_1e21_V_per_m2": 2.58, "asymmetry": 0.12, "isotope": "2H", "quadrupole_coupling_size_MHz": 0.178, "highest_NQR_line_MHz": 0.139}, "P1": {"Vzz_1e21_V_per_m2": -0.46, "asymmetry": 0.59}, "P2": {"Vzz_1e21_V_per_m2": 1.37, "asymmetry": 0.77}, "O1": {"Vzz_1e21_V_per_m2": 9.45, "asymmetry": 0.02, "Vzz_axis": "towards a neighbouring P", "isotope": "17O", "quadrupole_coupling_size_MHz": 5.85, "highest_NQR_line_MHz": 1.76}, "O2": {"Vzz_1e21_V_per_m2": 9.12, "asymmetry": 0.22, "Vzz_axis": "towards a neighbouring P", "isotope": "17O", "quadrupole_coupling_size_MHz": 5.65, "highest_NQR_line_MHz": 1.68}, "O3": {"Vzz_1e21_V_per_m2": -12.3, "asymmetry": 0.91, "Vzz_axis": "at 89° to the line to its nearest atom, an H", "isotope": "17O", "quadrupole_coupling_size_MHz": 7.63, "highest_NQR_line_MHz": 2.05}, "O4": {"Vzz_1e21_V_per_m2": 9.01, "asymmetry": 0.25, "Vzz_axis": "towards a neighbouring P", "isotope": "17O", "quadrupole_coupling_size_MHz": 5.58, "highest_NQR_line_MHz": 1.65}, "O5": {"Vzz_1e21_V_per_m2": 9.18, "asymmetry": 0.12, "Vzz_axis": "towards a neighbouring P", "isotope": "17O", "quadrupole_coupling_size_MHz": 5.68, "highest_NQR_line_MHz": 1.7}, "O6": {"Vzz_1e21_V_per_m2": -11.8, "asymmetry": 0.99, "isotope": "17O", "quadrupole_coupling_size_MHz": 7.28, "highest_NQR_line_MHz": 1.93}, "O7": {"Vzz_1e21_V_per_m2": 12.0, "asymmetry": 0.77, "Vzz_axis": "at 33° to the line to its nearest atom, an H", "isotope": "17O", "quadrupole_coupling_size_MHz": 7.41, "highest_NQR_line_MHz": 2.04}, "O8": {"Vzz_1e21_V_per_m2": 11.6, "asymmetry": 0.94, "Vzz_axis": "at 36° to the line to its nearest atom, an H", "isotope": "17O", "quadrupole_coupling_size_MHz": 7.16, "highest_NQR_line_MHz": 1.91}, "O9": {"Vzz_1e21_V_per_m2": 9.37, "asymmetry": 0.14, "Vzz_axis": "towards a neighbouring P", "isotope": "17O", "quadrupole_coupling_size_MHz": 5.8, "highest_NQR_line_MHz": 1.73}, "O10": {"Vzz_1e21_V_per_m2": 9.37, "asymmetry": 0.01, "Vzz_axis": "towards a neighbouring P", "isotope": "17O", "quadrupole_coupling_size_MHz": 5.8, "highest_NQR_line_MHz": 1.74}}}, "structure": {"cell": {"a": 5.355, "b": 6.568, "c": 12.217, "beta": 100.97}, "sites": [["Hf", "2a", 0.1819, -0.0028, 0.3701], ["H", "2a", -0.0567, 0.1453, 0.9717], ["H", "2a", 0.0057, 0.0756, 0.0953], ["H", "2a", 0.1091, 0.4045, 0.1289], ["H", "2a", 0.168, 0.5719, 0.2223], ["H", "2a", 0.3554, 0.074, 0.0399], ["H", "2a", 0.5158, 0.9059, 0.8141], ["P", "2a", 0.2453, 0.4961, 0.4421], ["P", "2a", 0.3802, 0.5879, 0.8069], ["O", "2a", 0.0827, 0.5003, 0.5322], ["O", "2a", 0.1129, 0.5022, 0.7727], ["O", "2a", 0.0661, 0.1637, 0.0418], ["O", "2a", 0.1855, 0.6821, 0.3651], ["O", "2a", 0.186, 0.3077, 0.3689], ["O", "2a", 0.2131, 0.5244, 0.1529], ["O", "2a", 0.3548, 0.8238, 0.7952], ["O", "2a", 0.4655, 0.5287, 0.9324], ["O", "2a", 0.4298, 0.0042, 0.259], ["O", "2a", 0.4733, -0.0029, 0.5027]], "relaxed_in": "r²SCAN+rVV10", "starting_structure": "a calculated one from the Materials Project"}, "ground_state": {"method": "r²SCAN+rVV10", "program": "dft", "energy_above_hull_meV_per_atom": 12, "magnetic_order": "none"}, "notes_on_the_results": {"notes": ["By Löwdin's projections, O3's p orbital along the axis of Vzz holds 1.90 electrons, and the two across it 1.58 each on average; O6's p orbital along the axis of Vzz holds 1.87 electrons, and the two across it 1.58 each on average; O7's p orbital along the axis of Vzz holds 1.46 electrons, and the two across it 1.81 each on average. These counts move charge from anions to cations, so they compare only between sites with like neighbours, and to about 0.03 electron. In our tests such counts followed large changes of a gradient, but not always those of about 10%.", "Where the asymmetry is near 1, Vzz's sign and axis say little."]}, "run_times": {"this_property": ["r²SCAN+rVV10 single point with electric field gradients (38 atoms, 96 k-points): 26 s on 16 vCPUs (AMD EPYC).", "r²SCAN+rVV10 single point (38 atoms, 96 k-points): 38 s on 16 vCPUs (AMD EPYC).", "Together these used 17 vCPU-minutes."]}}